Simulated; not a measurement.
{"material": "amorphous Si₆₃Ca₃₇ oxynitride with 52% N", "nominal_atomic_percent": {"Ca": 16.13, "N": 29.33, "O": 27.07, "Si": 27.47}, "how_its_cells_were_made": "The learned potential PET-MAD-S 1.6 cooled 6 melts of about 102 atoms (starting temperature 3600 to 4300 K) at 79 to 95 K/ps, with its pressure corrected to DFT's, to 45% of their starting temperature, and then to 300 K in a few ps. VASP, in r²SCAN+rVV10 without spin, then relaxed each glass's atoms and volume at 0 K. Springs kept the hot anions from pairing. So fast a quench leaves more disorder than a real glass has, and the composition may really crystallise or unmix.", "cell": "Number 4 of 6. One cell's values scatter about the glass's.", "atoms_in_the_cell": {"Ca": 16, "N": 30, "O": 27, "Si": 28}, "structure": {"method": "A learned potential's quench, last relaxed in r²SCAN+rVV10 by our DFT code.", "cubic_cell_side_angstrom": 10.929, "positions_angstrom": {"Ca": [[3.94, 6.74, 0.27], [10.18, 8.19, 1.13], [4.4, 3.21, 5.94], [6.14, 3.45, 0.55], [6.22, 7.4, 5.58], [1.3, 8.63, 6.1], [5.84, 10.83, 2.87], [8.32, 2.83, 2.79], [10.2, 3.51, 7.86], [4.96, 10.91, 7.03], [0.87, 4.36, 0.26], [8.51, 5.67, 10.05], [3.97, 7.67, 7.83], [4.65, 10.22, 10.51], [8.52, 10.51, 8.69], [0.96, 3.36, 4.21]], "N": [[8.33, 3.22, 5.09], [10.27, 10.83, 4.53], [7.48, 0.66, 4.17], [2.75, 9.89, 7.94], [8.46, 8.17, 7.89], [10.11, 0.85, 10.28], [5.68, 3.59, 8.83], [3.64, 7.63, 2.7], [8.16, 1.61, 0.79], [8.11, 2.02, 8.85], [8.7, 0.44, 6.39], [1.29, 7.62, 8.34], [5.39, 8.89, 4.07], [9.24, 6.79, 2.99], [6.32, 1.98, 6.62], [6.13, 6.54, 8.14], [3.85, 5.2, 3.88], [3.64, 3.09, 10.65], [10.42, 10.61, 1.87], [5.61, 3.4, 2.91], [3.46, 7.41, 5.6], [2.79, 9.83, 4.61], [8.34, 6.21, 5.7], [5.86, 8.93, 1.35], [8.01, 7.28, 0.64], [6.55, 9.07, 9.68], [2.65, 3.0, 2.32], [1.19, 4.74, 8.88], [6.27, 6.37, 2.84], [2.52, 4.74, 6.31]], "O": [[5.71, 5.51, 10.61], [10.74, 6.45, 10.43], [1.85, 1.05, 0.42], [4.37, 1.28, 1.6], [1.48, 1.06, 3.79], [0.04, 2.22, 6.14], [4.05, 1.49, 4.22], [7.75, 4.26, 7.42], [5.87, 8.93, 7.17], [8.47, 9.81, 0.34], [1.42, 1.23, 8.8], [10.46, 2.25, 2.91], [3.25, 8.46, 10.08], [7.99, 4.73, 1.49], [0.95, 9.82, 10.1], [8.29, 8.83, 4.66], [1.63, 6.11, 4.03], [9.74, 3.63, 10.25], [0.43, 10.69, 6.95], [4.7, 1.03, 9.05], [10.04, 5.95, 7.92], [2.24, 5.76, 1.37], [6.12, 4.88, 5.2], [3.78, 5.52, 8.73], [3.27, 3.04, 7.98], [2.69, 1.06, 6.26], [10.26, 7.62, 5.73]], "Si": [[2.99, 2.14, 0.9], [2.89, 5.89, 5.19], [5.52, 4.96, 3.59], [2.71, 0.51, 4.65], [10.37, 0.74, 6.03], [0.46, 6.29, 8.94], [7.91, 6.27, 2.01], [10.87, 0.69, 3.13], [9.26, 0.26, 0.81], [5.42, 7.93, 2.65], [2.58, 4.56, 7.99], [7.18, 8.68, 0.28], [7.64, 1.7, 5.55], [4.27, 2.58, 9.21], [4.17, 2.51, 2.85], [1.97, 8.92, 9.16], [9.1, 7.33, 4.52], [8.6, 10.46, 4.81], [5.44, 5.31, 9.02], [1.88, 0.32, 7.52], [9.24, 7.04, 6.98], [8.96, 2.19, 10.29], [2.78, 6.13, 2.82], [3.75, 8.52, 4.29], [0.83, 0.53, 10.18], [7.7, 4.59, 5.78], [6.8, 8.12, 8.31], [6.97, 2.84, 7.96]]}}, "density": {"method": "The volume that VASP's r²SCAN+rVV10 gave after the learned potential's quench.", "known_error": "It was 4% from the measured density (root mean square) in 45 oxide glasses and dense films.", "g_per_cm3": 2.9}, "thermal_conductivity": {"method": "Calculated by the harmonic theory of Allen and Feldman, in r²SCAN+rVV10 without spin, by our plane-wave PAW DFT code. That relaxed the cell's atoms again at its volume, to 0.003 eV/Å, and found its force constants by perturbation theory, at 500 eV and Γ. They were interpolated to 4×4×4 wavevectors, with the long-ranged forces of the Born charges. A mode's diffusivity sums its couplings to the others by the heat flux, and we gave that sum's delta function a Gaussian's standard deviation of 1.4 meV, which is four spacings of the lower half of the modes. The modes have Bose–Einstein statistics, and the structure is frozen at every temperature. Anharmonicity, the long free paths of sound waves, any electrons' heat and a film's interfaces are left out.", "known_error": "It usually reads low, and it failed its check on films. For about 55 bulk oxide glasses at room temperature, it gave a median 0.8 of the measured value, and 0.65 to 1.1 for eight in ten. About a quarter of those were measured as diffusivities, which we multiplied by our own heat capacities. For 19 oxide and nitride films the median was 0.8 too, but that range was 0.5 to 1.6, and it predicted the changes between one laboratory's films no better than assuming none. In–Zn and In–Ga–Zn oxides read 0.45 to 0.75, and no oxide of Hf or Zr could be checked. Other temperatures are nearly unchecked, and the cold values can be much lower still, as Si₃N₄'s was at 100 K.", "at_300_k_w_per_m_k": 0.922, "along_x_y_and_z_at_300_k_w_per_m_k": [0.833, 0.971, 0.963], "by_temperature_w_per_m_k": {"100 K": 0.439, "150 K": 0.626, "200 K": 0.757, "250 K": 0.852, "300 K": 0.922, "400 K": 1.02, "500 K": 1.07, "600 K": 1.11}}, "dielectric_response": {"method": "Perturbation theory in r²SCAN+rVV10 by our DFT code, on a shifted 2×2×2 mesh, with the ions' part from the harmonic modes at Γ. One soft mode can dominate that part in a cell.", "known_error": "These weren't themselves checked against measurements. In 356 oxide cells both constants were a median 2% above those of a method in VASP, whose static constant erred by about 25% against measured oxides. That one was 1.6 to 1.8 times too high for five of nine films with much La or Zr, and only 0.4 to 0.6 of the four highest measured constants, those of Nb₂O₅, SrTa₂O₆, LaLuO₃ and a bismuth borate.", "electronic_dielectric_constant": 3.38, "static_dielectric_constant": 10.8, "mean_born_charges_e": {"Ca": 2.39, "N": -2.28, "O": -2.0, "Si": 3.01}}, "run_times": ["r²SCAN+rVV10 relaxation, perturbation theory with a field and Allen–Feldman sums in our DFT code (101 atoms): 439 s on 16 vCPUs (AMD EPYC)."]}